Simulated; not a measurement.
{"formula": "ScZrFeCo", "space_group": "F-43m", "property": "magnetic moments under pressure", "method": {"name": "r²SCAN, from cells of slightly less and more volume with the shape and atoms relaxed, at 0 K", "program": "dft", "known_error": "In our tests of r²SCAN on three strongly magnetic metals, the net moment's fall with pressure was within 12% of the measured one in two of them, but three times too small in YFe₂, and in 29 crystals whose d ln m/d ln V was 1 or more, another meta-GGA found no magnetic order in half, and typically differed by a factor of two in the rest."}, "notes": ["The remaining notes are on the crystal's structure and ground state.", "r²SCAN puts the magnetic metals Cr, Fe and Co too low in energy beside many of their compounds, so one that has been made can seem unstable, most of all where that element is among its competing phases.", "r²SCAN can give a metal moments that are too large, or that the real one lacks, and can choose the wrong order."], "caution": "The crystal's structure or ground state is in some doubt; see the notes after the results.", "structure": {"cell": {"a": 6.327}, "sites": [["Sc", "4a", 0, 0, 0], ["Zr", "4b", 0.5, 0.5, 0.5], ["Fe", "4c", 0.25, 0.25, 0.25], ["Co", "4d", 0.75, 0.75, 0.75]], "relaxed_in": "r²SCAN", "starting_structure": "a calculated one from the Alexandria database"}, "values": {"log_moment_slope_with_log_volume": 2.48, "hydrostatic_bulk_modulus_GPa": 113}, "ground_state": {"method": "r²SCAN", "program": "dft", "energy_above_hull_meV_per_atom": 99, "magnetic_order": "antiferromagnetic"}, "notes_on_the_results": {"notes": ["With 2% less and more volume (steps of 0.02 in ln V), and the shape and atoms relaxed, in the same magnetic order, the pressure changes by +2.36 and −2.15 GPa, which is a bulk modulus of 113 GPa.", "The integral of the spin density's size, which is 0.87 μB per atom, changes by −4.95% when squeezed and by +4.95% when stretched, so d ln m/d ln V is 2.48.", "The remaining notes are on the crystal's structure and ground state.", "In its magnetic order, a distortion strains the crystal by up to 1.3%, which is averaged out in the structure that is given."]}, "run_times": {"this_property": ["r²SCAN relaxation in a fixed cell, 5 runs (8 atoms, 720 k-points, spin-polarised, 1 step): 12 to 37 s each on 16 vCPUs, summing to 2.2 min."]}}